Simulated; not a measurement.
{"formula": "Ta0.5V1.5GaC", "space_group": "P6_3/mmc", "property": "random alloy", "of": {"alloy": "(Ta1-xVx)2GaC", "x": 0.75}, "method": {"name": "r²SCAN on a special quasirandom cell of 56 atoms, at 0 K and without the entropy of mixing", "program": "The DFT code, and icet 4.0 for the arrangement", "known_error": "We have no test on such alloys, and in our tests on eight alloys of two metals, the mixing energy missed the measured or fitted one by 17 meV per atom on average, and by 48 in Cu–Au."}, "notes": ["Neither end member was found to have moments, and the cell was calculated without spin.", "The distances are means over each shared site's 3 nearest atoms.", "The formation energy is relative to bcc V, bcc Ta, α-Ga and graphite."], "values": {"mixing_energy_meV_per_atom": 15.5, "interaction_parameter_eV_per_shared_site": 0.166, "formation_energy_eV_per_atom": -0.568, "density_g_per_cm3": 8.3, "volume_Å3_per_atom": 12.43, "volume_above_vegards_law_percent": 0.7, "mean_nearest_neighbour_distances_Å": {"Ta–C": 2.13, "V–C": 2.03}}, "structure": {"cell": {"a": 2.975, "c": 12.979}, "sites": [[{"Ta": 0.25, "V": 0.75}, "4f", "1/3", "2/3", 0.587], ["Ga", "2c", "1/3", "2/3", 0.25], ["C", "2a", 0, 0, 0]], "relaxed_in": "r²SCAN", "starting_structure": "one between the relaxed Ta2GaC and V2GaC, both begun in the structure of Ta2GaC, which is a calculated one from the Materials Project"}, "ground_state": {"method": "r²SCAN", "program": "dft", "energy_above_hull_meV_per_atom": 16}, "notes_on_the_results": {"notes": ["The mixing energy takes the end members on their usual meshes, and would be 15.6 meV per atom with them on the cell's own k-points. In our tests on small cells of metals, the k-points left errors of up to 4 meV per atom in the mixing energy.", "The structure is the supercell's average, in Ta2GaC's symmetry, and the atoms lie up to 0.22 Å from its sites. A learned potential took the relaxation's first steps, and DFT finished it."]}, "run_times": {"this_property": ["r²SCAN single point, 5 runs (8 atoms): from 5 s (363 k-points, light settings) to 18 s (1,024 k-points) on 4 vCPUs (Intel Xeon), summing to 50 s.", "r²SCAN relaxation (8 atoms, 432 k-points, 6 steps): 11 s on 4 vCPUs (Intel Xeon).", "r²SCAN single point with band energies (8 atoms, 507 k-points, bands at 164 k-points): 15 s on 4 vCPUs (Intel Xeon 6975P-C).", "r²SCAN single point with density of states (8 atoms, 300 k-points, 2,400-point k-mesh for the density of states): 9 s on 4 vCPUs (Intel Xeon 6975P-C).", "r²SCAN+SOC single point with density of states (8 atoms, 300 k-points, 2,400-point k-mesh for the density of states): 32 s on 4 vCPUs (AMD EPYC).", "The learned potential PET-OMat, first guess at the structure, which DFT may not use (8 atoms): 10 s on 4 vCPUs (AMD EPYC).", "r²SCAN single point, 11 runs (8 atoms): from 10 s (128 k-points, spin-polarised) to 73 s (1,176 k-points) on 4 vCPUs (Intel Xeon), summing to 4.5 min.", "r²SCAN single point, 3 runs: from 11 s (16 atoms, 216 k-points, spin-polarised, light settings) to 4.3 min (56 atoms, 168 k-points) on 16 vCPUs (Intel Xeon), summing to 4.8 min.", "r²SCAN relaxation (8 atoms, 507 k-points, 6 steps): 17 s on 4 vCPUs (Intel Xeon).", "r²SCAN relaxation, 2 runs (4 steps): 10 s (8 atoms, 1,156 k-points) and 4.9 min (56 atoms, 75 k-points) on 16 vCPUs (Intel Xeon).", "r²SCAN single point with band energies (8 atoms, 588 k-points, bands at 216 k-points): 18 s on 4 vCPUs (Intel Xeon).", "The learned potential PET-MAD, relaxations of the shaken end members, with the choice of their supercell (56 atoms): 23 s on 4 vCPUs (Intel Xeon).", "icet and the learned potential PET-MAD, search for a special quasirandom structure, and its relaxation to start DFT from (56 atoms): 37 s on 4 vCPUs (AMD EPYC).", "Together these used 3.2 vCPU-hours.", "Of these, the runs added for a random alloy's supercell (methods run: r²SCAN, a learned potential) used 3.1 vCPU-hours.", "A calculation may also rest on runs that weren't added for it.", "Its runs, timed or not, include those on its pure end members."]}}